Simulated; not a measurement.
{"formula": "Fe2GeS4", "space_group": "Pnma", "property": "orbital make-up of the electronic states", "method": {"name": "r²SCAN, with Löwdin's projections of the states", "program": "our DFT code", "known_error": "In our tests on 61 crystals, our DFT code and VASP agreed within 0.05 eV on a centre and 1 point on a share nine times in ten, but another choice of orbitals often changes a share by 10 to 60% of itself, and typically moves a centre by 0.1 eV, or by 0.3 for an early metal's d and 0.7 for a metal's p."}, "notes": ["Our DFT code projects the states on free atoms' orbitals, made orthogonal by Löwdin's method, and our own script averages over energy, so counts and shares are approximate.", "A shell's centre is the mean energy of the middle 80% of its filled states, over all its element's atoms, and its marks are the means around their 10% and 90% points. Its count includes its share of the bonds, so a formally empty shell has one too.", "Energies are from the valence-band top, and states are counted down to −12 eV, or −17 for Ge 4s, Ge 4p and S 3p. A shell may have gaps between its marks, so its centre is a mean and needn't be a level. Weight in a distant band can pull a mark far out, and the centre too.", "The shares of the highest filled and the lowest empty state are means over any states that are degenerate with them. Those within 0.3 eV can differ, since a flatter band nearby can outweigh that state.", "The rest of the states lies in shells that aren't named, such as most elements' outer s, or in no orbital, as between the atoms. Most metals' empty p shells aren't projected on, so their neighbours' counts and shares take in part of that weight.", "The remaining notes are on the crystal's structure and ground state.", "A real form can lie above another if it is made at high pressure or temperature. DFT can also misrank two forms, as r²SCAN puts rutile above anatase, and hcp Co above bcc.", "r²SCAN's large moments can open a gap in a chalcogenide or pnictide of Fe, Co or Ni that is really a metal, as FeSe is, though a real gap may also be over twice as wide.", "r²SCAN can choose the wrong magnetic order, or give one to a crystal that really has none."], "caution": "The crystal's structure or ground state is in some doubt; see the notes after the results.", "structure": {"cell": {"a": 12.36, "b": 7.164, "c": 5.915}, "sites": [["Fe", "4a", 0, 0, 0], ["Fe", "4c", 0.2274, 0.25, 0.4912], ["Ge", "4c", 0.4119, 0.25, 0.9199], ["S", "4c", 0.0756, 0.25, 0.7444], ["S", "4c", 0.4072, 0.25, 0.2948], ["S", "8d", 0.1664, 0.5061, 0.2498]], "relaxed_in": "r²SCAN", "starting_structure": "a measured one from the Crystallography Open Database"}, "values": {"filled_shells": {"Fe 3d": {"electrons_per_atom": 6.4, "centre_eV": -3.15, "lower_mark_eV": -5.1, "upper_mark_eV": -0.4}, "Ge 4s": {"electrons_per_atom": 1.2, "centre_eV": -10.93, "lower_mark_eV": -15.4, "upper_mark_eV": -5.8}, "Ge 4p": {"electrons_per_atom": 2.2, "centre_eV": null, "lower_mark_eV": null, "upper_mark_eV": -3.1}, "S 3p": {"electrons_per_atom": 4.8, "centre_eV": -3.84, "lower_mark_eV": -6.5, "upper_mark_eV": -1.5}}, "shares_within_0.3_eV_of_the_valence_band_top_percent": {"Fe 3d": 86, "S 3p": 8, "Ge 4p": 1, "Ge 4s": 1, "the rest": 4}, "shares_within_0.3_eV_of_the_conduction_band_bottom_percent": {"Fe 3d": 82, "S 3p": 7, "Ge 4s": 3, "the rest": 7}, "shares_of_the_highest_filled_state_percent": {"Fe 3d": 85, "S 3p": 9, "Ge 4p": 2, "the rest": 3}, "shares_of_the_lowest_empty_state_percent": {"Fe 3d": 77, "S 3p": 7, "Ge 4s": 6, "the rest": 9}}, "ground_state": {"method": "r²SCAN", "program": "our DFT code", "energy_above_hull_meV_per_atom": 42, "magnetic_order": "antiferromagnetic"}, "notes_on_the_results": {"notes": ["Part of Ge 4p lies far down, among the s bands, which pull its lower mark down to −13.9 eV, and can pull its centre too, which comes out at −7.61 eV, so neither is given as a value.", "The remaining notes are on the crystal's structure and ground state.", "The crystal lies 42 meV per atom above another structure of this formula, one from our own calculations in space group P-42m."]}, "run_times": {"this_property": ["Our DFT code, r²SCAN single point with density of states (28 atoms, 60 k-points, 400-point k-mesh for the density of states, spin-polarised): 6.0 min on 16 vCPUs (AMD EPYC)."]}}